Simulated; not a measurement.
{"material": "amorphous Si₅₇C₃₁N₁₂ at 2.736 g/cm³", "family": "covalent amorphous films", "design": {"base": "Si", "second": "C", "second_percent": 31, "third": "N", "third_percent": 12, "fourth": null, "fourth_percent": 0, "packing": 105}, "nominal_atomic_percent": {"C": 31.0, "N": 12.0, "Si": 57.0}, "method": "One cell of this glass, which learned potentials quenched from the melt and DFT then relaxed. One cell's values scatter about the glass's. Springs hindered gas molecules from forming while it was hot, and where there is Si they also hinder any O from bonding to C or H. The density is an input. So fast a quench leaves far more dangling bonds than a real film has, and the composition may really crystallise or unmix. VASP then calculated the cells in r²SCAN+rVV10 at one k-point, without spin. A cell counts as relaxed if no force is over 0.15 eV/Å. A learned potential proposes how the ions follow a strain or a field, and directions in which it slides are pinned. That can leave one cell's modulus a fifth too high. The moduli are Voigt's averages, an upper bound. Neighbours are counted within 0.4 Å of the sum of their covalent radii but not across four-membered rings, and their means are over the atoms other than hydrogen. The mean bond length averages each kind of bond's median, and leaves out bonds to hydrogen. The formation energy is from the elements' crystals and molecules, whose runs had their own cutoff and k-meshes, with no correction. The electrons' responses are plain r²SCAN's. The spectrum is of independent electrons on a finer mesh, with the empty bands raised by HSE06's shift. The index is at 633 nm, from ε∞ in a finite field, with that spectrum's dispersion. A defect's absorption can pull a cell's index below √ε∞.", "check_against_measurements": {"summary": "Against measurements on deposited films, at their measured densities, this method's mean error, and its root-mean-square error in a change, were: Young's modulus 15% high and 31% (9 cases, and 4 with no value); index 31% high and 76% (10 cases, and 7 with no value); dielectric constant κ 4% low and 23% (13 cases, and 1 with no value). Over amorphous materials of all sorts, they were 1% high and 2% for 50 bond lengths, and 1% high and 13% for 53 coordination numbers. The index did no better than predicting no change. No formation energy or thermal conductivity was compared.", "properties": {"Young's modulus": {"bar": "missed, with an error in a change of 31%, against a bar of 22% and 143% for predicting no change", "least_change_taken_as_resolved": "37%"}, "dielectric constant κ": {"bar": "missed, with an error in a change of 23%, against a bar of 15% and 40% for predicting no change", "least_change_taken_as_resolved": "27%"}, "mean bond length": {"bar": "missed, with an error in a change of 2.7% among films, against a bar of 2% and 22% for predicting no change", "least_change_taken_as_resolved": "4%"}, "mean coordination number": {"bar": "missed, with an error in a change of 13% (15% among films), against a bar of 10% and 69% for predicting no change", "least_change_taken_as_resolved": "17%"}}, "failed": {"refractive index": "an error in a change of 76%, against a bar of 3.5% and 18% for predicting no change"}}, "atoms_in_the_cell": {"C": 31, "N": 12, "Si": 57}, "density_g_per_cm3": 2.736, "youngs_modulus_gpa": 214.395, "mean_coordination": 3.78, "mean_bond_length_angstrom": 1.967, "formation_energy_ev_per_atom": -0.031, "pressure_gpa": -5.299, "bulk_modulus_gpa": 119.093, "shear_modulus_gpa": 89.334, "hse06_gap_between_levels_at_gamma_ev": 0.447, "failures": ["It gave no response to a field. Its gap in r²SCAN is under 0.25 eV, which is too narrow for a finite field."], "structure_from_the_learned_potential": {"cubic_cell_side_angstrom": 10.913, "positions_angstrom": {"C": [[0.985, 1.003, 0.107], [10.75, 7.106, 6.587], [0.024, 3.952, 0.795], [0.524, 4.354, 6.347], [7.588, 8.307, 3.516], [2.467, 2.467, 5.568], [1.248, 5.59, 9.073], [2.161, 0.715, 8.226], [0.119, 6.969, 0.788], [4.906, 8.149, 7.535], [3.846, 7.744, 10.485], [0.872, 5.6, 3.512], [7.993, 2.032, 2.594], [4.894, 0.74, 7.828], [0.837, 9.962, 6.025], [1.085, 8.746, 9.088], [9.817, 9.741, 0.714], [2.893, 3.13, 10.037], [2.63, 5.359, 1.084], [3.852, 4.66, 3.864], [6.788, 4.447, 3.556], [9.076, 9.645, 5.934], [10.066, 0.02, 8.591], [10.67, 8.334, 3.539], [10.81, 2.86, 8.907], [5.275, 6.708, 2.014], [7.514, 6.983, 6.103], [6.264, 1.697, 10.66], [7.906, 2.488, 7.934], [9.342, 5.716, 4.291], [7.13, 10.304, 8.396]], "N": [[10.253, 0.245, 3.641], [10.295, 1.596, 6.188], [10.509, 3.077, 3.932], [2.496, 7.81, 2.27], [6.173, 10.025, 5.525], [4.934, 3.769, 1.429], [5.099, 1.847, 4.172], [9.088, 1.613, 0.0], [8.684, 8.161, 8.501], [9.26, 5.264, 8.104], [2.359, 2.95, 2.332], [3.61, 10.827, 5.503]], "Si": [[9.893, 1.792, 2.94], [10.616, 8.58, 5.497], [5.25, 7.55, 9.386], [6.732, 2.603, 4.054], [3.601, 2.781, 4.065], [3.233, 7.696, 6.641], [3.649, 6.941, 1.183], [6.589, 1.208, 8.741], [10.201, 4.587, 3.001], [7.32, 8.752, 9.53], [7.897, 9.485, 0.769], [9.054, 7.295, 3.23], [6.297, 8.17, 2.265], [3.862, 5.565, 5.54], [5.851, 6.726, 6.763], [2.821, 9.395, 2.848], [0.011, 5.745, 5.255], [10.175, 0.333, 10.523], [8.812, 9.783, 7.81], [4.692, 0.818, 0.348], [5.301, 4.452, 7.245], [4.97, 10.147, 2.273], [0.261, 8.607, 10.837], [10.878, 4.549, 8.106], [0.394, 2.781, 5.438], [7.743, 5.309, 5.034], [5.683, 9.994, 7.226], [2.307, 4.77, 2.823], [6.054, 5.179, 9.404], [9.713, 3.212, 10.464], [5.282, 5.033, 2.692], [8.16, 4.206, 8.972], [8.99, 6.844, 7.398], [3.276, 1.118, 6.732], [0.843, 10.308, 7.962], [0.884, 7.198, 2.542], [1.249, 7.214, 8.001], [7.522, 8.9, 5.183], [2.74, 4.42, 8.798], [1.564, 1.987, 9.5], [5.058, 0.06, 4.501], [9.093, 6.658, 0.946], [9.72, 1.74, 7.86], [6.213, 3.57, 0.277], [10.646, 9.893, 2.488], [1.004, 5.456, 0.116], [1.743, 10.369, 0.953], [3.7, 0.144, 9.213], [10.271, 0.068, 5.379], [7.896, 3.97, 2.08], [7.665, 1.096, 0.903], [3.324, 3.663, 0.798], [2.377, 4.077, 6.548], [0.749, 2.35, 1.464], [2.757, 9.058, 10.02], [2.474, 9.572, 5.23], [7.259, 3.296, 6.295]]}}, "structure_relaxed_by_dft": {"cubic_cell_side_angstrom": 10.913, "positions_angstrom": {"C": [[0.971, 0.975, 0.114], [10.79, 7.096, 6.608], [10.908, 3.942, 0.848], [0.474, 4.317, 6.36], [7.593, 8.285, 3.556], [2.442, 2.456, 5.554], [1.289, 5.562, 9.095], [2.159, 0.699, 8.214], [0.071, 6.948, 0.817], [4.95, 8.168, 7.531], [3.862, 7.749, 10.479], [0.884, 5.605, 3.545], [7.991, 2.11, 2.549], [4.899, 0.775, 7.79], [0.842, 9.964, 6.024], [1.089, 8.73, 9.093], [9.785, 9.751, 0.75], [2.911, 3.059, 10.079], [2.614, 5.369, 1.092], [3.834, 4.65, 3.876], [6.786, 4.494, 3.56], [9.078, 9.638, 5.945], [10.067, 0.022, 8.602], [10.673, 8.317, 3.559], [10.814, 2.849, 8.931], [5.27, 6.741, 2.012], [7.592, 6.992, 6.16], [6.263, 1.746, 10.64], [7.912, 2.506, 7.926], [9.352, 5.699, 4.3], [7.132, 10.333, 8.385]], "N": [[10.218, 0.242, 3.634], [10.285, 1.584, 6.189], [10.502, 3.07, 3.911], [2.488, 7.814, 2.257], [6.182, 10.036, 5.518], [4.902, 3.777, 1.445], [5.114, 1.868, 4.185], [9.075, 1.604, 10.904], [8.701, 8.185, 8.521], [9.294, 5.282, 8.163], [2.345, 2.937, 2.316], [3.614, 10.846, 5.483]], "Si": [[9.868, 1.795, 2.915], [10.624, 8.573, 5.522], [5.29, 7.599, 9.404], [6.74, 2.643, 4.007], [3.592, 2.778, 4.074], [3.291, 7.679, 6.6], [3.644, 6.952, 1.177], [6.597, 1.234, 8.711], [10.241, 4.601, 3.0], [7.336, 8.805, 9.532], [7.853, 9.517, 0.764], [9.044, 7.281, 3.241], [6.375, 8.194, 2.227], [3.747, 5.515, 5.561], [6.036, 6.737, 7.005], [2.79, 9.411, 2.817], [0.003, 5.736, 5.286], [10.16, 0.321, 10.527], [8.819, 9.798, 7.806], [4.797, 0.703, 0.279], [5.338, 4.477, 7.06], [4.959, 10.153, 2.298], [0.254, 8.599, 10.879], [10.889, 4.532, 8.124], [0.372, 2.77, 5.422], [7.751, 5.333, 5.043], [5.7, 10.015, 7.215], [2.301, 4.771, 2.829], [6.017, 5.171, 9.296], [9.708, 3.201, 10.476], [5.259, 5.069, 2.715], [8.163, 4.202, 8.961], [9.042, 6.858, 7.437], [3.256, 1.136, 6.714], [0.83, 10.289, 7.962], [0.883, 7.188, 2.551], [1.287, 7.198, 8.001], [7.524, 8.885, 5.2], [2.718, 4.335, 8.822], [1.55, 1.937, 9.507], [5.074, 0.073, 4.509], [9.027, 6.584, 0.962], [9.726, 1.74, 7.867], [6.169, 3.608, 0.284], [10.542, 9.851, 2.531], [0.98, 5.454, 0.145], [1.776, 10.321, 0.841], [3.715, 0.116, 9.15], [10.263, 0.057, 5.387], [7.882, 4.095, 2.02], [7.655, 1.135, 0.902], [3.287, 3.679, 0.82], [2.318, 4.065, 6.534], [0.74, 2.328, 1.463], [2.793, 9.052, 9.948], [2.48, 9.581, 5.217], [7.305, 3.285, 6.269]]}}, "run_times": ["melt and quenches on learned NEPs in LAMMPS, and an anneal on PET-MAD-S 1.6, 6 runs (100 atoms): 3,554 to 6,326 s each on 4 vCPUs (AMD EPYC).", "r²SCAN+rVV10 relaxation in VASP, 6 runs (100 atoms): 201 to 1,273 s each on 16 vCPUs (AMD EPYC, Intel Xeon).", "r²SCAN response to a field in VASP, with no result: 95 s on 16 vCPUs (AMD EPYC).", "r²SCAN+rVV10 elastic constants in VASP, 6 runs (100 atoms): 539 to 1,084 s each on 16 vCPUs (AMD EPYC, Intel Xeon).", "HSE06 levels in VASP, 4 runs (100 atoms): 55 to 92 s each on 16 vCPUs (AMD EPYC, Intel Xeon).", "r²SCAN optical spectrum in VASP, 4 runs (100 atoms): 323 to 601 s each on 16 vCPUs (AMD EPYC).", "r²SCAN response to a field in VASP, 3 runs (100 atoms): 1,208 to 1,688 s each on 16 vCPUs (AMD EPYC).", "r²SCAN+rVV10 force constants in VASP, 3 runs (100 atoms): 377 to 664 s each on 16 vCPUs (AMD EPYC, Intel Xeon)."]}